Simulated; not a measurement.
{"formula": "LuBi2O4Br", "space_group": "P4/mmm", "property": "Raman spectrum", "method": {"name": "harmonic modes at Γ, from force constants, Born charges and Raman tensors by perturbation theory in r²SCAN, with Placzek's formula for a powder's areas at 532 nm and 300 K, off resonance", "program": "The DFT code, with our own scripts for the modes, their symmetries and their areas", "known_error": "In our tests on 40 insulators, half of 110 measured Raman lines were met within 1.4%, and nine in ten within 7%; the line of largest area was the one that is measured strongest in 8 of 10 crystals (whose spectra we took from memory), and no efficiency was set against a measured one."}, "notes": ["Strongest means of largest area. Widths aren't calculated, and a narrow line may stand taller.", "Only a few kinds of bond are examined in naming a mode's motion, so it may also stretch others.", "The vibrations are calculated without spin–orbit coupling, which can shift them with such heavy atoms.", "The remaining notes are on the crystal's structure and ground state.", "The gap in r²SCAN is typically 20 to 30% too narrow, by our tests.", "With spin–orbit coupling a gap in r²SCAN is usually too narrow, so it needn't be nearer the real one than the gap without."], "caution": "Some of these results are doubtful; see the notes after them.", "structure": {"cell": {"a": 3.848, "c": 9.24}, "sites": [["Lu", "1a", 0, 0, 0], ["Bi", "2h", 0.5, 0.5, 0.2662], ["O", "4i", 0, 0.5, 0.1453], ["Br", "1b", 0, 0, 0.5]], "relaxed_in": "r²SCAN", "starting_structure": "a measured one from the Crystallography Open Database"}, "values": {"lines_allowed_by_symmetry": 6, "strongest_line_cm-1": 58, "strongest_line_percent_of_area": 31, "strongest_line_efficiency_1e-9_per_cm_per_sr": 320, "total_efficiency_1e-9_per_cm_per_sr": 1000, "lines": [{"frequency_cm-1": 58, "symmetry": "Eg", "area_percent_of_strongest": 100, "kinetic_energy_and_motion": "Bi 95%"}, {"frequency_cm-1": 127, "symmetry": "A1g", "area_percent_of_strongest": 69, "kinetic_energy_and_motion": "Bi 96%"}, {"frequency_cm-1": 273, "symmetry": "Eg", "area_percent_of_strongest": 40, "kinetic_energy_and_motion": "O 95%; stretches Bi–O and Lu–O"}, {"frequency_cm-1": 446, "symmetry": "B1g", "area_percent_of_strongest": 8, "kinetic_energy_and_motion": "O 100%; stretches Lu–O and Bi–O"}, {"frequency_cm-1": 470, "symmetry": "Eg", "area_percent_of_strongest": 5, "kinetic_energy_and_motion": "O 100%; stretches Bi–O and Lu–O"}, {"frequency_cm-1": 554, "symmetry": "A1g", "area_percent_of_strongest": 97, "kinetic_energy_and_motion": "O 96%; stretches Lu–O and Bi–O"}], "optical_modes_by_where_symmetry_allows_them": {"Raman": "2A1g + B1g + 3Eg", "infrared": "3A2u + 4Eu", "neither Raman nor infrared": "B2u"}, "mean_electronic_permittivity": 5.38}, "ground_state": {"method": "r²SCAN", "program": "dft", "energy_above_hull_meV_per_atom": 0, "magnetic_order": "none"}, "notes_on_the_results": {"notes": ["The line at 554 cm⁻¹ is 97% as strong as the strongest, so a small error could make them change places.", "With a least direct gap of only 2.19 eV in r²SCAN, the Raman strengths are rough, and in our test a gap of 1.2 eV gave ZnO the wrong strongest line. They grow fast as a gap narrows, so any error in the gap shows in them, and a laser of 2.33 eV that is near the real gap, or above it, gives other strengths, by resonance.", "A separate calculation of its harmonic spectrum, by frozen waves, found no imaginary mode at its own wavevectors."]}, "run_times": {"this_property": ["r²SCAN DFPT Γ-point phonons, permittivity and Born charges with their ground state (8 atoms, 100 k-points, further k-points of its own for the field's response): 22 s on 16 vCPUs (AMD EPYC).", "r²SCAN DFPT Raman tensors and χ⁽²⁾ with their ground state (8 atoms, 108 k-points, 324-point k-mesh for the density and further k-points of its own for the field's response): 64 s on 16 vCPUs (Intel Xeon).", "Together these used 23 vCPU-minutes."]}}